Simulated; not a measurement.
{"formula": "CuSeO3", "space_group": "P-1", "property": "magnetic ground state among collinear orders", "method": {"name": "r²SCAN", "program": "dft", "known_error": "On insulators without a U in our tests, it told rightly whether a magnet has a net moment or is an antiferromagnet in 124 of 135, missed measured ordered moments by 0.4 μB on average, and gave an order to 9 of 22 that really have none. Its competing phases and elements may have used one too. Put on one zero, their energies agreed within 0.13 meV per atom in nine of ten, but about one magnetic run in fifty ended in another state."}, "notes": ["The moments are spins alone, and a site's is that within a sphere whose radius is about 0.4 of its atom's shortest bond.", "A label such as Cu1 counts that element's sites, in the structure's order."], "caution": "Some of these results are doubtful; see the notes after them.", "structure": {"cell": {"a": 4.719, "b": 8.833, "c": 10.644, "alpha": 66.4, "beta": 88.34, "gamma": 89.11}, "sites": [["Cu", "1a", 0, 0, 0], ["Cu", "1b", 0, 0, 0.5], ["Cu", "2i", 0.032, 0.6462, 0.3367], ["Cu", "2i", 0.4718, 0.9863, 0.2575], ["Se", "2i", 0.022, 0.7594, 0.8315], ["Se", "2i", 0.4203, 0.3032, 0.8774], ["Se", "2i", 0.4535, 0.2728, 0.4763], ["O", "2i", 0.0627, 0.1915, 0.3337], ["O", "2i", 0.1243, 0.0681, 0.1471], ["O", "2i", 0.2047, 0.3999, 0.4948], ["O", "2i", 0.2266, 0.7003, 0.1585], ["O", "2i", 0.2836, 0.4385, 0.7282], ["O", "2i", 0.2971, 0.081, 0.5749], ["O", "2i", 0.3142, 0.773, 0.3858], ["O", "2i", 0.311, 0.116, 0.877], ["O", "2i", 0.3708, 0.7973, 0.8312]], "relaxed_in": "r²SCAN", "starting_structure": "a measured one from the Crystallography Open Database"}, "values": {"magnetic_order": "antiferromagnetic", "kind_of_order_is_decided_in_this_method": true, "net_moment_μB_per_formula_unit": 0.0, "site_moments_μB": {"Cu1": [0.66, -0.66], "Cu2": [0.65, -0.65], "Cu3": [0.66, -0.66], "Cu4": [0.67, -0.67], "O1": [0.07, -0.07], "O3": [0.06, -0.06], "O4": [0.04, -0.04], "O5": [0.06, -0.06], "O6": [0.11, -0.11], "O8": [0.07, -0.07], "O9": [0.06, -0.06]}, "list_of_orders": [{"order": "the ground state's order (spins opposed in none of the Cu3–Cu3 pairs at 3.41 Å, all of the Cu2–Cu4 pairs at 3.42 Å, all of the Cu3–Cu4 pairs at 3.47 Å, all of the Cu1–Cu4 pairs at 3.54 Å and none of the Cu2–Cu4 pairs at 3.69 Å)", "energy_meV_per_magnetic_atom": -16.0}, {"order": "spins opposed in all of the Cu3–Cu3 pairs at 3.41 Å, all of the Cu2–Cu4 pairs at 3.42 Å, all of the Cu3–Cu4 pairs at 3.47 Å, all of the Cu1–Cu4 pairs at 3.54 Å and none of the Cu2–Cu4 pairs at 3.69 Å", "energy_meV_per_magnetic_atom": -15.8}, {"order": "spins opposed in none of the Cu3–Cu3 pairs at 3.41 Å, none of the Cu2–Cu4 pairs at 3.42 Å, none of the Cu3–Cu4 pairs at 3.47 Å, all of the Cu1–Cu4 pairs at 3.54 Å and all of the Cu2–Cu4 pairs at 3.69 Å", "energy_meV_per_magnetic_atom": -14.3}, {"order": "parallel spins", "energy_meV_per_magnetic_atom": 0}]}, "measured": ["Measured on CuSeO3 (Pnma): saturation moment per atom 0.16 μB (powder, SQUID magnetometry in 1 T).", "Measured on CuSeO3 (Pnma): saturation moment per atom 0.14 μB (powder, magnetometry)."], "ground_state": {"method": "r²SCAN", "program": "dft", "energy_above_hull_meV_per_atom": 0}, "notes_on_the_results": {"notes": ["By their coarse meshes of k-points, the list's energies can be several meV off.", "Spins are opposed in all of the Cu2–Cu4 pairs at 3.40 Å and in none of the Cu3–Cu3 pairs at 3.41 Å. The pairs that O bridges at over 140° are Cu–O–Cu at 3.68 Å (141°), all parallel.", "This is the lowest state found from 48 collinear starts. The list's distances and energies, per Cu, are from rougher runs with fewer k-points, on the structure relaxed from parallel spins. With the two compared states relaxed and with the full k-points, this state lies 16.9 meV per Cu below parallel spins. The list leaves out further states, from −14.0 up.", "Without a U, the gap in r²SCAN of a compound with moments on an open d shell can be several times too narrow."]}}